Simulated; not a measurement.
{"formula": "Nd3ReO7", "space_group": "Cmcm", "property": "orbital make-up of the electronic states", "method": {"name": "r²SCAN, with Löwdin's projections of the states", "program": "our DFT code", "known_error": "In our tests on 61 crystals, our DFT code and VASP agreed within 0.05 eV on a centre and 1 point on a share nine times in ten, but another choice of orbitals often changes a share by 10 to 60% of itself, and typically moves a centre by 0.1 eV, or by 0.3 for an early metal's d and 0.7 for a metal's p."}, "notes": ["Our DFT code projects the states on free atoms' orbitals, made orthogonal by Löwdin's method, and our own script averages over energy, so counts and shares are approximate.", "A shell's centre is the mean energy of the middle 80% of its filled states, over all its element's atoms, and its marks are the means around their 10% and 90% points. Its count includes its share of the bonds, so a formally empty shell has one too.", "What a shell has below the lowest energy that is counted, as in the 2s bands of N, O and F, is left out, so its count can be short.", "Energies are from the valence-band top, and states are counted down to −12 eV. A shell may have gaps between its marks, so its centre is a mean and needn't be a level. Weight in a distant band can pull a mark far out, and the centre too.", "The shares of the highest filled and the lowest empty state are means over any states that are degenerate with them. Those within 0.3 eV can differ, since a flatter band nearby can outweigh that state.", "The rest of the states lies in shells that aren't named, such as most elements' outer s, or in no orbital, as between the atoms. Most metals' empty p shells aren't projected on, so their neighbours' counts and shares take in part of that weight.", "The d shell of Nd is wide enough to take in part of the neighbours' states, so its weight in the filled states can be too high.", "These states are calculated without spin–orbit coupling, which would split Re 5d.", "The remaining notes are on the crystal's structure and ground state.", "Nd is calculated as trivalent, with its 4f electrons held in the core, so their moment and levels are left out. Its PAW file is pslibrary's, regenerated with an added f projector that was set by agreement with VASP.", "r²SCAN can choose the wrong magnetic order, or give one to a crystal that really has none."], "caution": "The crystal's structure or ground state is in some doubt; see the notes after the results.", "structure": {"cell": {"a": 10.906, "b": 7.416, "c": 7.639}, "sites": [["Nd", "4a", 0, 0, 0], ["Nd", "8g", 0.221, 0.3059, 0.25], ["Re", "4b", 0, 0.5, 0], ["O", "4c", 0, 0.4222, 0.25], ["O", "8g", 0.1309, 0.0249, 0.25], ["O", "16h", 0.1253, 0.3154, 0.5383]], "relaxed_in": "r²SCAN", "starting_structure": "a measured one from the Crystallography Open Database"}, "values": {"filled_shells": {"Nd 5d": {"electrons_per_atom": 1.2, "centre_eV": -4.4, "lower_mark_eV": -6.3, "upper_mark_eV": -2.9}, "Re 5d": {"electrons_per_atom": 4.3, "centre_eV": -4.73, "lower_mark_eV": -7.1, "upper_mark_eV": -0.1}, "O 2p": {"electrons_per_atom": 4.9, "centre_eV": -4.06, "lower_mark_eV": -6.4, "upper_mark_eV": -2.6}}, "shares_within_0.3_eV_of_the_valence_band_top_percent": {"Re 5d": 57, "O 2p": 35, "Nd 5d": 5, "the rest": 3}, "shares_within_0.3_eV_of_the_conduction_band_bottom_percent": {"Re 5d": 59, "O 2p": 30, "Nd 5d": 7, "the rest": 3}, "shares_of_the_highest_filled_state_percent": {"Re 5d": 55, "O 2p": 40, "Nd 5d": 2, "the rest": 3}, "shares_of_the_lowest_empty_state_percent": {"Re 5d": 63, "O 2p": 25, "Nd 5d": 10, "the rest": 3}}, "ground_state": {"method": "r²SCAN", "program": "our DFT code", "energy_above_hull_meV_per_atom": 40, "magnetic_order_without_4f_moments": "antiferromagnetic"}, "notes_on_the_results": {"notes": ["The remaining notes are on the crystal's structure and ground state.", "Without a U, the gap in r²SCAN of a compound with moments on an open d shell can be several times too narrow.", "The ground state leaves out spin–orbit coupling, which is strong on Re, and can change or remove the moments, and with them the order and any gap."]}, "run_times": {"this_property": ["Our DFT code, r²SCAN single point with density of states (22 atoms, 100 k-points, 648-point k-mesh for the density of states, spin-polarised): 1.8 min on 16 vCPUs (AMD EPYC)."]}}